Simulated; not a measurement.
{"formula": "Ag2Cr3TaS8", "space_group": "P1", "property": "relaxed structure and formation energy", "method": {"name": "r²SCAN", "program": "dft", "known_error": "On compounds other than oxides and halides in our tests, it missed measured formation enthalpies by 0.06 eV per atom and volumes by 1.6% on average. Its competing phases and elements may have used any of our builds. Put on one zero, their energies agreed within 0.13 meV per atom in nine of ten, but about one magnetic run in fifty ended in another state."}, "notes": ["A learned potential took the relaxation's first steps, and DFT finished it. No distortion of lower symmetry was looked for, except any that an order of spins or orbitals brings, so the crystal may be unstable against one.", "The values with spin–orbit coupling rest on a further run, with no atom moved and the spins started along c. All the others leave it out.", "The hull is built from a list of measured and predicted phases of these elements, in the same method. Most of those were relaxed by a learned potential and then loosely by DFT, which in a few left the potential's cell as it was.", "In our tests the cohesive energies of 22 transition metals missed by 0.4 eV per atom on average, and a compound carries its elements' errors in proportion.", "A label such as Ag1 counts that element's sites, in the structure's order.", "The formation energy is relative to fcc Ag, antiferromagnetic bcc Cr, bcc Ta and orthorhombic S₈.", "Its gap is called direct or indirect in the zone of the magnetic cell, which is twice as large as the crystal's primitive cell and folds its bands.", "r²SCAN can choose the wrong magnetic order, or give one to a crystal that really has none."], "caution": "Some of these results are doubtful; see the notes after them.", "values": {"formation_energy_eV_per_atom": -0.881, "energy_above_hull_meV_per_atom": 8, "cohesive_energy_eV_per_atom": 4.29, "band_gap_eV": 1.03, "gap_is_direct": false, "least_direct_gap_eV": 1.05, "density_g_per_cm3": 4.58, "volume_Å3_per_atom": 20.96, "magnetic_order": "antiferromagnetic", "kind_of_order_is_decided_in_this_method": true, "net_moment_μB_per_formula_unit": 0.0, "formation_energy_with_spin_orbit_eV_per_atom": -0.88, "band_gap_with_spin_orbit_eV": 0.97, "dimensions_of_bonding": 3, "is_polar": true, "nearest_neighbours_Å": {"Ta–S": 2.33, "Ag–S": 2.35, "Cr–S": 2.37}, "neighbours": {"Ag1": "4 S at 2.40 to 2.81 Å, 1 Ag at 3.09 Å and 1 Cr at 3.11 Å [AgS₄, with angles of 80 to 136°]", "Ag2": "4 S at 2.39 to 2.92 Å and 1 Ag at 3.09 Å [AgS₄, with angles of 76 to 147°]", "Ag3 and Ag4": "2 S at 2.35 to 2.37 Å (171 to 176° apart)", "Cr1, Cr2 and Cr3": "6 S at 2.37 to 2.46 Å [CrS₆ octahedron, angles 84 to 95°]", "Cr4": "6 S at 2.38 to 2.46 Å and 1 Ta at 3.20 Å [CrS₆ octahedron, angles 84 to 93°]", "Cr5": "6 S at 2.38 to 2.44 Å and 1 Ag at 3.11 Å [CrS₆ octahedron, angles 84 to 94°]", "Cr6": "6 S at 2.39 to 2.47 Å, 1 Ta at 3.24 Å and 1 Ag at 3.26 Å [CrS₆ octahedron, angles 85 to 93°]", "Ta1 and Ta2": "6 S at 2.33 to 2.63 Å and 3 Cr at 3.20 to 3.34 Å [TaS₆ octahedron, uneven bonds, angles 78 to 99°]", "S1, S13 and S15": "3 Cr at 2.38 to 2.41 Å and 1 Ag at 2.35 to 2.39 Å", "S2, S5 and S8": "2 Cr at 2.37 to 2.40 Å, 1 Ag at 2.36 to 2.40 Å and 1 Ta at 2.57 to 2.63 Å", "S3": "3 Cr (1 at 2.39, 1 at 2.41 and 1 at 2.43 Å) and 2 Ag at 2.53 and 2.61 Å", "S4": "2 Cr at 2.41 and 2.44 Å, 1 Ta at 2.56 Å and 2 Ag at 2.72 and 2.81 Å", "S6, S7, S9, S10, S14 and S16": "2 Cr at 2.39 to 2.46 Å and 1 Ta at 2.33 to 2.45 Å", "S11 and S12": "2 Cr at 2.42 to 2.47 Å, 1 Ta at 2.34 to 2.47 Å and 1 Ag at 2.65 to 2.92 Å"}, "shortest_distances_of_other_pairs_Å": {"Cr–Cr": 3.36}, "lowest_mixture_of_other_formulas": [{"formula": "AgCrS2", "space_group": "R-3m", "share_of_atoms": 0.571, "formation_energy_eV_per_atom": -0.744, "structure_is_by_analogy": true}, {"formula": "CrTaS4", "space_group": "C2", "share_of_atoms": 0.429, "formation_energy_eV_per_atom": -1.081, "structure_is_by_analogy": true}], "energy_above_that_mixture_meV_per_atom": 7}, "structure": {"cell": {"a": 6.041, "b": 6.917, "c": 14.213, "alpha": 81.85, "beta": 86.33, "gamma": 89.64}, "sites": [["Ag", "1a", 0, 0, 0], ["Ag", "1a", 0.0706, 0.5586, 0.9934], ["Ag", "1a", 0.261, 0.8798, 0.479], ["Ag", "1a", 0.7626, 0.6725, 0.4789], ["Cr", "1a", 0.3855, 0.6013, 0.7364], ["Cr", "1a", 0.4749, 0.7097, 0.2203], ["Cr", "1a", 0.8823, 0.861, 0.7361], ["Cr", "1a", 0.8913, 0.3488, 0.7357], ["Cr", "1a", 0.9662, -0.0295, 0.2211], ["Cr", "1a", 0.9756, 0.4557, 0.2231], ["Ta", "1a", 0.4293, 0.1238, 0.7385], ["Ta", "1a", 0.5033, 0.2367, 0.2201], ["S", "1a", 0.0361, 0.5784, 0.8257], ["S", "1a", 0.0472, 0.0767, 0.8298], ["S", "1a", 0.152, 0.7376, 0.1306], ["S", "1a", 0.1601, 0.2438, 0.1226], ["S", "1a", 0.233, 0.8788, 0.6454], ["S", "1a", 0.2328, 0.3808, 0.64], ["S", "1a", 0.2889, 0.4353, 0.3187], ["S", "1a", 0.2916, 0.9348, 0.3105], ["S", "1a", 0.5386, 0.8237, 0.8334], ["S", "1a", 0.5504, 0.331, 0.8404], ["S", "1a", 0.6501, -0.0109, 0.1232], ["S", "1a", 0.6646, 0.4994, 0.117], ["S", "1a", 0.734, 0.6318, 0.6464], ["S", "1a", 0.7434, 0.1374, 0.6313], ["S", "1a", 0.7926, 0.6893, 0.3114], ["S", "1a", 0.7933, 0.1841, 0.3251]], "relaxed_in": "r²SCAN", "before_relaxation": {"source": "a calculated one from the Alexandria database", "space_group": "P1", "cell": {"a": 6.04, "b": 6.944, "c": 14.491, "alpha": 80.71, "beta": 85.33, "gamma": 89.4}, "sites": [["Ag", "1a", 0, 0, 0], ["Ag", "1a", 0.1028, 0.4345, 0.9837], ["Ag", "1a", 0.2766, 0.896, 0.4817], ["Ag", "1a", 0.7786, 0.6885, 0.4825], ["Cr", "1a", 0.3951, 0.5788, 0.7364], ["Cr", "1a", 0.4935, 0.753, 0.2249], ["Cr", "1a", 0.8875, 0.8409, 0.7389], ["Cr", "1a", 0.899, 0.3305, 0.7359], ["Cr", "1a", 0.9885, 0.0102, 0.2268], ["Cr", "1a", 0.9961, 0.5057, 0.2287], ["Ta", "1a", 0.4421, 0.1066, 0.7392], ["Ta", "1a", 0.5422, 0.2849, 0.2286], ["S", "1a", 0.042, 0.5539, 0.8243], ["S", "1a", 0.0517, 0.0544, 0.8293], ["S", "1a", 0.1729, 0.7853, 0.1365], ["S", "1a", 0.1852, 0.2877, 0.1379], ["S", "1a", 0.245, 0.8628, 0.649], ["S", "1a", 0.2455, 0.3648, 0.6419], ["S", "1a", 0.3075, 0.4791, 0.3221], ["S", "1a", 0.3134, 0.9777, 0.3141], ["S", "1a", 0.5411, 0.7979, 0.8323], ["S", "1a", 0.5577, 0.3098, 0.8406], ["S", "1a", 0.6764, 0.0367, 0.1313], ["S", "1a", 0.697, 0.5506, 0.1232], ["S", "1a", 0.7471, 0.6176, 0.6488], ["S", "1a", 0.7643, 0.1213, 0.634], ["S", "1a", 0.8076, 0.7313, 0.3161], ["S", "1a", 0.8234, 0.2265, 0.332]]}}, "notes_on_the_results": {"notes": ["The crystal's relaxation moved far from the starting structure.", "Through its 2 to 4 S, each Ag shares a face with 0 to 1 Cr, and corners with 0 to 2 Ag (Ag–S–Ag 74 to 89°), 4 to 7 Cr and 0 to 3 Ta. Through its 6 S, each Cr shares a face with 0 to 1 Ag, edges with 4 Cr and 2 Ta, and corners with 3 to 6 Ag. Through its 6 S, Ta1 shares edges with 6 Cr, and corners with 2 Ag. Through its 6 S, Ta2 shares edges with 6 Cr, and corners with 5 Ag.", "The crystal lies 8 meV per atom above another structure of this formula, one from the Materials Project in space group Pmna. That structure has a formation energy of −0.890 eV per atom and 19.3 Å³ per atom, and is listed with 28 atoms in its primitive cell. On its own mesh of k-points, that structure's gap is 0.5 eV in r²SCAN (a full calculation may find another magnetic order, and a gap that differs by about 1 eV).", "The AgCrS₂ in the mixture lies 14 meV per atom below a measured form, which is in space group R3m (COD 1534298).", "Without a U, the gap in r²SCAN of a compound with moments on an open d shell can be several times too narrow."]}, "run_times": {"relaxation_and_ground_state": ["The learned potential PET-OMat, first guess at the structure, which DFT may not use (28 atoms): 14 s on 4 vCPUs (AMD EPYC).", "r²SCAN single point, 54 runs: from 12 s (28 atoms, 24 k-points, spin-polarised, light settings) to 3.0 min (56 atoms, 12 k-points, spin-polarised, light settings) on 16 vCPUs, summing to 40 min.", "r²SCAN relaxation, 4 runs (spin-polarised): from 58 s to 4.3 min (both of those: 56 atoms, 12 k-points, 8 steps) on 16 vCPUs, summing to 9.4 min.", "r²SCAN single point with band energies, 4 runs (56 atoms, spin-polarised): from 64 s (6 k-points, bands at 13 k-points) to 3.9 min (32 k-points, bands at 36 k-points) on 16 vCPUs, summing to 9.3 min.", "r²SCAN+SOC single point with band energies (56 atoms, 6 k-points, bands at 13 k-points): 4.5 min on 16 vCPUs (Intel Xeon).", "Together these used 17 vCPU-hours."]}}